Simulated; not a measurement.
{"formula": "C16H14N4O5", "space_group": "P-1", "property": "orbital make-up of the electronic states", "method": {"name": "r²SCAN+rVV10, with Löwdin's projections of the states", "program": "our DFT code", "known_error": "In our tests on 61 crystals, our DFT code and VASP agreed within 0.05 eV on a centre and 1 point on a share nine times in ten, but another choice of orbitals often changes a share by 10 to 60% of itself, and typically moves a centre by 0.1 eV, or by 0.3 for an early metal's d and 0.7 for a metal's p."}, "notes": ["Our DFT code projects the states on free atoms' orbitals, made orthogonal by Löwdin's method, and our own script averages over energy, so counts and shares are approximate.", "A shell's centre is the mean energy of the middle 80% of its filled states, over all its element's atoms, and its marks are the means around their 10% and 90% points. Its count includes its share of the bonds, so a formally empty shell has one too.", "What a shell has below the lowest energy that is counted, as in the 2s bands of N, O and F, is left out, so its count can be short.", "Energies are from the valence-band top, and states are counted down to −12 eV. A shell may have gaps between its marks, so its centre is a mean and needn't be a level. Weight in a distant band can pull a mark far out, and the centre too.", "The shares of the highest filled and the lowest empty state are means over any states that are degenerate with them. Those within 0.3 eV can differ, since a flatter band nearby can outweigh that state.", "The rest of the states lies in shells that aren't named, such as most elements' outer s, or in no orbital, as between the atoms.", "The remaining notes are on the crystal's structure and ground state.", "In a crystal of molecules, the gap in r²SCAN+rVV10 was typically 35 to 45% narrower than by G₀W₀ in our tests."], "values": {"filled_shells": {"C 2p": {"electrons_per_atom": 2.6, "centre_eV": -4.93, "lower_mark_eV": -9.5, "upper_mark_eV": -1.1}, "H 1s": {"electrons_per_atom": 0.7, "centre_eV": -5.33, "lower_mark_eV": -10.0, "upper_mark_eV": -2.6}, "O 2p": {"electrons_per_atom": 4.4, "centre_eV": -3.89, "lower_mark_eV": -8.4, "upper_mark_eV": -1.1}, "N 2p": {"electrons_per_atom": 3.3, "centre_eV": -4.61, "lower_mark_eV": -9.1, "upper_mark_eV": -0.6}}, "shares_within_0.3_eV_of_the_valence_band_top_percent": {"C 2p": 52, "N 2p": 36, "O 2p": 10, "H 1s": 1, "the rest": 2}, "shares_within_0.3_eV_of_the_conduction_band_bottom_percent": {"O 2p": 43, "N 2p": 28, "C 2p": 26, "the rest": 3}, "shares_of_the_highest_filled_state_percent": {"N 2p": 59, "C 2p": 37, "O 2p": 2, "the rest": 1}, "shares_of_the_lowest_empty_state_percent": {"O 2p": 43, "N 2p": 28, "C 2p": 26, "the rest": 3}}, "structure": {"cell": {"a": 7.826, "b": 8.549, "c": 11.909, "alpha": 71.09, "beta": 84.2, "gamma": 85.39}, "sites": [["C", "2i", 0.0173, 0.0722, 0.1185], ["C", "2i", 0.0182, 0.6451, 0.0786], ["C", "2i", 0.0263, 0.2235, 0.3679], ["C", "2i", 0.1027, 0.3656, 0.3697], ["C", "2i", 0.1032, 0.5107, 0.2726], ["C", "2i", 0.144, 0.2906, 0.9543], ["C", "2i", 0.1452, 0.8632, 0.9134], ["C", "2i", 0.1613, 0.1503, 0.053], ["C", "2i", 0.1633, 0.7208, 0.0105], ["C", "2i", 0.1749, 0.3663, 0.4743], ["C", "2i", 0.2466, 0.5165, 0.4724], ["C", "2i", 0.2438, 0.6521, 0.3665], ["C", "2i", 0.312, 0.5202, 0.5832], ["C", "2i", 0.3182, 0.8147, 0.3491], ["C", "2i", 0.4244, 0.6704, 0.6902], ["C", "2i", 0.4882, 0.8398, 0.668], ["H", "2i", 0.0318, 0.9603, 0.1931], ["H", "2i", 0.1173, 0.1258, 0.5715], ["H", "2i", 0.2199, 0.2401, 0.6427], ["H", "2i", 0.2558, 0.3486, 0.9006], ["H", "2i", 0.2603, 0.921, 0.865], ["H", "2i", 0.2419, 0.8823, 0.4021], ["H", "2i", 0.2895, 0.1011, 0.0761], ["H", "2i", 0.3177, 0.8867, 0.2553], ["H", "2i", 0.3156, 0.6434, 0.7575], ["H", "2i", 0.3842, 0.9347, 0.6447], ["H", "2i", 0.4099, 0.1314, 0.4042], ["H", "2i", 0.4485, 0.7992, 0.3766], ["H", "2i", 0.4599, 0.1566, 0.2512], ["H", "2i", 0.4761, 0.4275, 0.2811], ["O", "2i", 0.025, 0.506, 0.1781], ["O", "2i", 0.3138, 0.4013, 0.6749], ["O", "2i", 0.3596, 0.5076, 0.0899], ["O", "2i", 0.3672, 0.6655, 0.5791], ["O", "2i", 0.4511, 0.7552, 0.0105], ["N", "2i", 0.0368, 0.8967, 0.6273], ["N", "2i", 0.173, 0.2303, 0.569], ["N", "2i", 0.1716, 0.6475, 0.2699], ["N", "2i", 0.3367, 0.6565, 0.0394]], "relaxed_in": "r²SCAN+rVV10", "starting_structure": "a measured one from the Crystallography Open Database"}, "ground_state": {"method": "r²SCAN+rVV10", "program": "our DFT code", "energy_above_hull_meV_per_atom": 323, "magnetic_order": "none"}, "notes_on_the_results": {"notes": ["The remaining notes are on the crystal's structure and ground state.", "Its volume ends 8% smaller than in the measured structure from which it began. The calculation leaves out thermal and zero-point expansion."]}, "run_times": {"this_property": ["Our DFT code, r²SCAN+rVV10 single point with density of states (78 atoms, 36 k-points, 245-point k-mesh for the density of states): 6.8 min on 16 vCPUs (Intel Xeon)."]}}